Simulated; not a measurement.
{"formula": "NaCa2Cl5", "space_group": "Cmcm", "property": "spin–orbit splittings at the band edges", "method": {"name": "r²SCAN with spin–orbit coupling", "program": "dft", "known_error": "In our tests on 11 semiconductors with no atom heavier than tellurium, r²SCAN's split-off energies were typically 5% under the measured ones (in Carrier and Wei, arXiv:cond-mat/0403409), while its gaps are usually too narrow, and its spin splittings have had only one test against measurement (Sakano et al., arXiv:1205.3005)."}, "notes": ["The bands, and so the gap, were made self-consistent with spin–orbit coupling, with no atom moved.", "The crystal has an inversion, which with time reversal keeps every level twofold, so no band's spins are split.", "The remaining notes are on the crystal's structure and ground state.", "The gap of a halide in r²SCAN+rVV10 is typically 25 to 35% too narrow, by our tests."], "structure": {"cell": {"a": 5.367, "b": 13.18, "c": 13.382}, "sites": [["Na", "4c", 0, 0.2076, 0.25], ["Ca", "8f", 0, 0.1403, 0.5612], ["Cl", "4c", 0, 0.7739, 0.25], ["Cl", "8f", 0, 0.052, 0.1192], ["Cl", "8f", 0, 0.318, 0.0589]], "relaxed_in": "r²SCAN+rVV10", "starting_structure": "a calculated one from the Alexandria database"}, "values": {"r²SCAN_gap_without_the_coupling_eV": 6.03, "r²SCAN_gap_with_the_coupling_eV": 6.02, "valence_top_at": "Γ", "conduction_bottom_at": "Γ", "valence_spin_splitting_meV": 0, "valence_spin_splitting_coefficient_α_eV_Å": 0, "conduction_spin_splitting_meV": 0, "conduction_spin_splitting_coefficient_α_eV_Å": 0}, "ground_state": {"method": "r²SCAN+rVV10", "program": "dft", "energy_above_hull_meV_per_atom": 51, "magnetic_order": "none"}, "notes_on_the_results": {"notes": ["Without the coupling, neither edge is a threefold level that lies clear of the other bands, so no split-off energy is given."]}, "run_times": {"this_property": ["r²SCAN single point, 2 runs (16 atoms): 12 s (24 k-points) and 23 s (80 k-points) on 4 vCPUs (Intel Xeon).", "r²SCAN single point with band energies, 2 runs (16 atoms, 24 k-points): 10 s (bands at 5 k-points) and 20 s (bands at 54 k-points) on 4 vCPUs.", "r²SCAN+SOC single point with band energies (16 atoms, 24 k-points, with a search for the band edges over many further k-points): 15 s on 16 vCPUs (Intel Xeon).", "Together these used 8.3 vCPU-minutes."]}}